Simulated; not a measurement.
{"formula": "Ti5Si3N", "space_group": "P6_3/mcm", "property": "relaxed structure and formation energy", "method": {"name": "r²SCAN", "program": "dft", "known_error": "On alloys and other crystals with few anions or none in our tests, it missed measured formation enthalpies by 0.05 eV per atom and volumes by 1.5% on average. Its competing phases and elements may have used one too. Put on one zero, their energies agreed within 0.13 meV per atom in nine of ten, but about one magnetic run in fifty ended in another state."}, "notes": ["A learned potential took the relaxation's first steps, and DFT finished it. No distortion of lower symmetry was looked for, except any that an order of spins or orbitals brings, so the crystal may be unstable against one.", "The hull is built from a list of measured and predicted phases of these elements, in the same method. Most of those were relaxed by a learned potential and then loosely by DFT, which in a few left the potential's cell as it was.", "In our tests the cohesive energies of 22 transition metals missed by 0.4 eV per atom on average, and a compound carries its elements' errors in proportion.", "The states at the Fermi level are averaged over about 0.1 eV.", "A label such as Ti1 counts that element's sites, in the structure's order.", "The formation energy is relative to ω-Ti (lower in r²SCAN than its usual form), diamond Si and N₂ molecules.", "Our list of phases has no other structure of this formula, so none was compared."], "structure": {"cell": {"a": 7.401, "c": 5.152}, "sites": [["Ti", "4d", "1/3", "2/3", 0], ["Ti", "6g", 0.2291, 0, 0.25], ["Si", "6g", 0.5905, 0, 0.25], ["N", "2b", 0, 0, 0]], "relaxed_in": "r²SCAN", "before_relaxation": {"source": "a guess, made by putting other elements into another crystal's structure, and relaxing or resizing it with learned potentials", "space_group": "P6_3/mcm", "cell": {"a": 7.377, "c": 5.199}, "sites": [["Ti", "4d", "1/3", "2/3", 0], ["Ti", "6g", 0.2291, 0, 0.25], ["Si", "6g", 0.5918, 0, 0.25], ["N", "2b", 0, 0, 0]]}}, "values": {"formation_energy_eV_per_atom": -1.096, "energy_above_hull_meV_per_atom": 0, "cohesive_energy_eV_per_atom": 5.79, "band_gap_eV": 0.0, "states_at_fermi_level_per_eV_per_atom": 0.43, "unenhanced_sommerfeld_coefficient_mJ_per_K2_per_mol_of_atoms": 1.02, "density_g_per_cm3": 4.59, "volume_Å3_per_atom": 13.58, "magnetic_order": "none", "dimensions_of_bonding": 3, "is_polar": false, "nearest_neighbours_Å": {"Ti–N": 2.13, "Ti–Si": 2.58, "Ti–Ti": 2.58}, "neighbours": {"Ti1": "8 Ti (2 at 2.58 and 6 at 3.20 Å) and 6 Si at 2.58 Å", "Ti2": "2 N at 2.13 Å (74° apart), 5 Si (2 at 2.63, 1 at 2.67 and 2 at 2.90 Å) and 10 Ti (2 at 2.94, 4 at 3.08 and 4 at 3.20 Å)", "Si": "9 Ti at 2.58 to 2.90 Å and 2 Si at 2.90 Å", "N": "6 Ti at 2.13 Å [NTi₆ octahedron]"}, "lowest_mixture_of_other_formulas": [{"formula": "Ti5Si4", "space_group": "P4_12_12", "share_of_atoms": 0.667, "formation_energy_eV_per_atom": -0.819, "structure_is_from": "the Materials Project"}, {"formula": "Ti3SiN", "space_group": "Cmcm", "share_of_atoms": 0.185, "formation_energy_eV_per_atom": -1.291, "structure_is_from": "Alexandria"}, {"formula": "TiN", "space_group": "Fm-3m", "share_of_atoms": 0.148, "formation_energy_eV_per_atom": -1.943, "structure_is_from": "the Materials Project"}], "energy_above_that_mixture_meV_per_atom": -23}, "notes_on_the_results": {"notes": ["The relaxed crystal is itself among the listed phases, one built by analogy with a form of Ti₅Si₃B.", "No lower state came from starting with parallel or opposed spins."]}, "run_times": {"relaxation_and_ground_state": ["The learned potential PET-MAD, first guess at the structure, which DFT may not use (18 atoms): 17 s on 4 vCPUs (AMD EPYC).", "r²SCAN single point, 10 runs (18 atoms): from 8 s (175 k-points, light settings) to 57 s (175 k-points, spin-polarised, light settings) on 4 vCPUs (AMD EPYC), summing to 3.7 min.", "r²SCAN single point, 3 runs (spin-polarised, light settings): from 13 s (18 atoms, 175 k-points) to 41 s (36 atoms, 126 k-points) on 16 vCPUs (AMD EPYC), summing to 88 s.", "r²SCAN relaxation (18 atoms, 175 k-points, 6 steps): 8 s on 16 vCPUs (AMD EPYC).", "r²SCAN single point with band energies (18 atoms, 216 k-points, bands at 104 k-points): 12 s on 16 vCPUs (AMD EPYC).", "Together these used 45 vCPU-minutes."]}}